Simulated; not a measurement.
{"formula": "C16H8F4N2S2", "space_group": "P2_1/c", "property": "effective masses", "method": {"name": "r²SCAN+rVV10 without spin–orbit coupling or phonons, as the bare bands' conductivity masses, averaged over each edge's carriers at 300 K", "program": "The DFT code and BoltzTraP2 26.3.1"}, "notes": ["A carrier's mass is the harmonic mean over directions.", "The distance to the next band is the least at one k-point, among the states within 0.1 eV of the edge.", "A density-of-states mass gives the effective density of states at 300 K, and can lie under the conductivity mass where a band isn't parabolic.", "Values are capped at 50 mₑ. A heavier mass is only rough, and the interpolation's noise can make it far too light.", "Coordinates of k are in the reciprocal axes of the conventional cell.", "The remaining notes are on the crystal's structure and ground state.", "In a crystal of molecules, the gap in r²SCAN+rVV10 was typically 35 to 45% narrower than by G₀W₀ in our tests."], "structure": {"cell": {"a": 5.6, "b": 7.469, "c": 16.938, "beta": 92.32}, "sites": [["C", "4e", 0.0177, 0.0283, 0.3448], ["C", "4e", 0.0308, 0.0474, 0.7287], ["C", "4e", 0.1619, 0.6306, 0.1224], ["C", "4e", 0.2504, 0.0145, 0.7674], ["C", "4e", 0.3259, 0.6333, 0.5126], ["C", "4e", 0.3352, 0.0234, 0.057], ["C", "4e", 0.4118, 0.5953, 0.2305], ["C", "4e", 0.495, 0.6538, 0.4552], ["H", "4e", 0.1026, 0.6293, 0.7442], ["H", "4e", 0.1883, 0.01, 0.3761], ["H", "4e", 0.2959, 0.0734, 0.8245], ["H", "4e", 0.4173, 0.1289, 0.2407], ["N", "4e", 0.3707, 0.6665, 0.1586], ["S", "4e", 0.1014, 0.7069, 0.0242], ["F", "4e", 0.1747, 0.0522, 0.1117], ["F", "4e", 0.5, 0.6978, 0.9114]], "relaxed_in": "r²SCAN+rVV10", "starting_structure": "a measured one from the Crystallography Open Database"}, "values": {"electron_mass_mₑ": 4.9, "electron_masses_by_direction_mₑ": {"along a": 2.0, "along b": 9.4, "normal to the ab plane": "over 50"}, "electron_density_of_states_mass_mₑ": 6.5, "effective_density_of_conduction_states_at_300_K_per_cm3": 4.2e+20, "conduction_bottom_at": "zone-boundary point k = (0.5, 0.5, 0)", "distance_to_the_next_conduction_band_eV": 0.0, "hole_mass_mₑ": 5.3, "hole_masses_by_direction_mₑ": {"at 4° from a": 3.8, "along b": 3.9, "at 4° from the normal to the ab plane": 24}, "hole_density_of_states_mass_mₑ": 4.3, "effective_density_of_valence_states_at_300_K_per_cm3": 2.3e+20, "valence_top_at": "Γ", "distance_to_the_next_valence_band_eV": 0.0}, "ground_state": {"method": "r²SCAN+rVV10", "program": "dft", "energy_above_hull_meV_per_atom": 362, "magnetic_order": "none"}, "notes_on_the_results": {"notes": ["Electrons, whose edge lies at the zone-boundary point k = (0.5, 0.5, 0): 2.00 mₑ along a, 9.44 along b and 380 normal to the ab plane, with a harmonic mean of 4.93. Their density-of-states mass, with all bands and valleys, is 6.53 mₑ. Two bands meet at the edge, to within 5 meV.", "The remaining notes are on the crystal's structure and ground state.", "Its volume ends 7% smaller than in the measured structure from which it began. The calculation leaves out thermal and zero-point expansion."], "on_the_method": {"known_error": "We have no test on crystals of molecules or on bands as narrow as its electrons' and holes', whose masses depend strongly on the functional, and whose real carriers often hop as small polarons."}}, "run_times": {"this_property": ["r²SCAN+rVV10 single point with band energies, 6 runs (64 atoms, 12 k-points): from 10 s (bands at 1 k-point) to 2.2 min (bands at 320 k-points) on 16 vCPUs (Intel Xeon), summing to 7.3 min.", "BoltzTraP2, band interpolation and Boltzmann transport (64 atoms, 6 bands, 317 irreducible k-points): 3 s on 4 vCPUs (Intel Xeon).", "Together these used 2.0 vCPU-hours."]}}